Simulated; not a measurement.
{"material": "amorphous ZrO₂", "defect": "Te in place of Zr", "method": "These results are calculated by density functional theory, in the hybrid HSE06 unless a key names another functional. The film is modelled by 6 periodic cells, with no surface, which were chosen from 12 for a low energy and a wide gap. First the learned potential PET-MAD-S 1.6 quenched them from the melt at about 70 K/ps, with springs to keep hot anions from pairing. r²SCAN then aged each by keeping whichever of over 100 local disturbances lowered it, and r²SCAN+rVV10 relaxed it to zero stress. Plain r²SCAN then relaxed its atoms once more. Each site is a random Zr atom of a cell. The film only relaxes about the defect, and isn't melted or annealed with it, so an impurity that was there during growth may be bonded otherwise. Our plane-wave PAW DFT code relaxed each charge at fixed volume and spin, first in r²SCAN (500 eV) from distorted starts and from the neighbouring charges' structures, and then in HSE06 (450 eV) from the best of those, at Γ. Spin–orbit coupling and zero-point motion are left out. Charged cells have Kumagai and Oba's correction, and vertical levels that of Gake et al., both in our own code, with the film's dielectric constants from perturbation theory in r²SCAN, at Γ in one to three of its cells.", "known_error": "In our tests, mostly on vacancies, H and main-group guests in oxides and nitrides, a site's thermodynamic level in HSE06 moved by 0.05 eV in VASP at the same structures (root mean square), by 0.2 in a cell four times as large, and by 0.2 with 60% more starts, which moved a mean of six sites by 0.1. Most hardly moved, and a few by 1 eV or more. Those starts moved HSE06's vertical levels by 0.4 eV, and formation energies in both HSE06 and r²SCAN by 0.2, apart from two sites in Si₃N₄. Where we compared them, HSE06's gaps of such cells lay from about 1.5 eV under measured ones (SiO₂ and AlN) to about 1 over (Nb₂O₅), so whether a level near an edge is in a real film's gap isn't settled.", "check_against_measurements": "In HSE06, eleven vertical levels in amorphous oxides were 0.9 eV from measured absorption, photoemission and detrapping energies (root mean square), which misses our bar of 0.6, though an absorption also has the attraction that these leave out. The error in a change was 1.2 eV, against 2.1 for predicting none. HSE06's thermodynamic levels in two silicate glasses failed against redox potentials in melts: under 80% of pairs were in order, and changes were worse than predicting none. A melt compensates each charge and these cells don't, and the errors follow the defect's charge, by about 1 eV for each unit.", "definitions": "A level is the Fermi level at which two relaxed charges are equal in energy, whatever barrier lies between them. A vertical level keeps the atoms of its first charge, and has no attraction between electron and hole. Each method's edges are its own highest filled and lowest empty levels of the same cell with nothing added. They can be tail states, and they and the film's own traps can lie on the miscoordinated atoms that a fast quench leaves. U is the level at which a charge gains an electron less that at which it loses one. It is given only at sites where every carrier is on or beside the defect, and the spin on the Te changes in both steps with no bond between anions made or broken, so its mean needn't be the difference of the mean levels. A carrier counts as spread if under about half of it lies in a sphere of 15 atoms' volume. So small a cell can't hold a shallow, hydrogen-like state. A state with no unpaired electron is spin-restricted. Each method has its own state of each charge, which is the lowest that it found, except that one with a spread carrier has to be 0.7 eV lower to count, and one with a carrier trapped elsewhere 0.5 eV. Charges that weren't tried can be lower, as the film itself can trap further carriers. A bond is any contact within 0.45 Å of the covalent radii's sum that no third atom bridges at over 80°. Formation energies have the Fermi level at the method's own valence edge, and exchange atoms with trigonal Te and ω-Zr. They leave out what the glass itself gained, where undoing the defect shows a gain. If the Te held all the change, its formal valence would be the charge plus 4. An atom's spin or share is that in its Voronoi cell.", "charges_tried": ["+2", "+1", "0", "−1"], "site": "5 of 6", "place_angstrom": [3.67, 3.69, 4.51], "bonds_of_the_Zr_that_was_there_in_r2scan": "O at 2.02, O at 2.10, O at 2.15, O at 2.23, O at 2.23, O at 2.26, O at 2.37 Å", "the_host_cells_atoms_by_number_of_bonds_in_r2scan": {"O": {"2": 2, "3": 42, "4": 27, "5": 1}, "Zr": {"5": 1, "6": 13, "7": 16, "8": 6}}, "structure_before_relaxing_made_from_the_r2scan_host": {"lattice_angstrom": [[11.204, 0.225, 0.148], [0.222, 10.818, -0.21], [0.147, -0.21, 11.094]], "positions_angstrom": {"O1": [10.89, 10.2, 6.5], "O2": [0.36, 4.47, 8.98], "O3": [2.7, 1.7, 4.26], "O4": [1.97, 10.28, 7.81], "O5": [10.08, 2.82, 10.54], "O6": [5.48, 2.83, 4.78], "O7": [5.04, 0.45, 3.21], "O8": [6.17, 8.89, 4.09], "O9": [1.92, 9.09, 10.5], "O10": [4.14, 3.15, 9.76], "O11": [0.84, 1.11, 2.37], "O12": [7.77, 1.85, 2.73], "O13": [2.63, 1.55, 0.39], "O14": [1.19, 3.8, 0.32], "O15": [4.67, 7.08, 9.78], "O16": [3.24, 2.9, 6.46], "O17": [1.28, 7.68, 4.29], "O18": [2.52, 5.21, 7.84], "O19": [7.47, 0.06, 6.06], "O20": [2.7, 5.44, 1.47], "O21": [10.28, 1.81, 4.56], "O22": [6.87, 7.38, 0.7], "O23": [0.3, 4.13, 6.04], "O24": [10.19, 2.56, 7.76], "O25": [10.8, 9.93, 1.43], "O26": [4.38, 7.54, 1.71], "O27": [7.12, 6.85, 3.22], "O28": [11.03, 7.25, 10.78], "O29": [4.79, 0.23, 5.97], "O30": [9.69, 4.94, 4.52], "O31": [9.7, 10.87, 9.05], "O32": [9.7, 5.46, 0.85], "O33": [10.07, 2.91, 2.05], "O34": [9.14, 7.84, 1.9], "O35": [2.51, 10.11, 5.38], "O36": [2.15, 5.13, 4.26], "O37": [9.0, 8.88, 10.55], "O38": [9.23, 0.97, 0.76], "O39": [6.36, 2.26, 7.9], "O40": [8.51, 8.19, 6.68], "O41": [6.8, 10.05, 9.03], "O42": [8.43, 10.26, 3.4], "O43": [9.81, 7.74, 4.38], "O44": [4.18, 0.34, 8.48], "O45": [7.2, 5.64, 5.64], "O46": [0.42, 6.78, 6.59], "O47": [3.89, 7.79, 4.62], "O48": [4.35, 9.53, 10.66], "O49": [1.83, 1.82, 8.64], "O50": [10.95, 10.18, 3.94], "O51": [1.6, 7.66, 1.62], "O52": [2.91, 10.03, 2.82], "O53": [8.48, 4.42, 7.31], "O54": [7.82, 2.66, 5.45], "O55": [4.72, 5.53, 3.45], "O56": [4.66, 5.13, 5.95], "O57": [5.74, 7.42, 6.9], "O58": [7.32, 7.23, 9.29], "O59": [0.99, 1.46, 6.32], "O60": [2.79, 7.69, 7.61], "O61": [0.53, 0.34, 10.2], "O62": [7.14, 1.96, 10.75], "O63": [0.31, 8.46, 8.47], "O64": [6.81, 9.99, 0.74], "O65": [9.6, 6.25, 8.82], "O66": [7.54, 4.67, 2.09], "O67": [2.15, 6.25, 10.26], "O68": [5.98, 4.94, 8.21], "O69": [3.77, 3.03, 2.38], "O70": [11.19, 6.23, 2.79], "O71": [7.97, 4.44, 10.28], "O72": [5.27, 4.54, 0.44], "Zr73": [6.42, 3.89, 6.37], "Zr74": [3.07, 7.94, 0.08], "Zr75": [6.74, 1.24, 4.27], "Zr76": [5.82, 5.89, 1.76], "Zr77": [6.13, 8.51, 10.31], "Zr78": [9.62, 4.12, 9.04], "Zr79": [8.42, 3.24, 0.89], "Zr80": [3.2, 1.03, 2.34], "Zr81": [0.26, 2.06, 0.53], "Zr82": [7.96, 0.06, 10.62], "Zr83": [11.11, 0.8, 8.26], "Zr84": [11.08, 8.49, 2.81], "Zr85": [0.84, 6.49, 8.65], "Zr86": [8.92, 6.85, 10.73], "Zr87": [10.99, 9.47, 10.43], "Zr88": [6.07, 3.49, 9.68], "Zr89": [9.68, 0.8, 2.75], "Zr90": [4.27, 6.28, 7.85], "Zr91": [6.09, 0.3, 7.6], "Zr92": [0.67, 5.75, 0.69], "Zr93": [7.34, 8.83, 2.36], "Zr94": [0.93, 0.61, 4.47], "Zr95": [1.55, 3.49, 7.53], "Zr96": [9.26, 9.5, 5.44], "Zr97": [7.84, 6.55, 7.5], "Zr98": [3.29, 3.73, 0.51], "Zr99": [2.96, 0.88, 6.88], "Zr100": [2.69, -0.08, 9.9], "Zr101": [9.7, 3.31, 5.79], "Zr102": [1.42, 8.63, 6.53], "Zr103": [9.01, 5.92, 2.86], "Zr104": [5.75, 6.85, 4.9], "Zr105": [2.85, 6.77, 3.14], "Zr106": [4.32, 9.78, 4.24], "Zr107": [0.25, 5.83, 4.84], "Te108": [3.67, 3.69, 4.51]}}, "gap_in_hse06_ev": 5.26, "gap_in_r2scan_ev": 4.09, "levels": [{"charges": "+2/+1", "above_valence_edge_in_hse06_ev": 2.09, "below_conduction_edge_in_hse06_ev": 3.17, "above_valence_edge_in_r2scan_ev": 1.3}, {"charges": "+1/0", "above_valence_edge_in_hse06_ev": 1.35, "below_conduction_edge_in_hse06_ev": 3.91, "above_valence_edge_in_r2scan_ev": 0.68}, {"charges": "0/−1", "above_valence_edge_in_hse06_ev": 4.38, "below_conduction_edge_in_hse06_ev": 0.88, "above_valence_edge_in_r2scan_ev": 3.48}, {"charges": "+2/0", "above_valence_edge_in_hse06_ev": 1.72, "below_conduction_edge_in_hse06_ev": 3.54, "above_valence_edge_in_r2scan_ev": 0.99}], "vertical_levels": [{"from_charge": "+2", "to_charge": "+1", "above_valence_edge_in_hse06_ev": 4.15, "below_conduction_edge_in_hse06_ev": 1.11}, {"from_charge": "+1", "to_charge": "+2", "above_valence_edge_in_hse06_ev": 0.48, "below_conduction_edge_in_hse06_ev": 4.78}, {"from_charge": "+1", "to_charge": "0", "above_valence_edge_in_hse06_ev": 2.78, "below_conduction_edge_in_hse06_ev": 2.48}, {"from_charge": "0", "to_charge": "+1", "above_valence_edge_in_hse06_ev": 0.25, "below_conduction_edge_in_hse06_ev": 5.01}, {"from_charge": "−1", "to_charge": "0", "above_valence_edge_in_hse06_ev": 2.38, "below_conduction_edge_in_hse06_ev": 2.88}], "u_by_charge_in_hse06_ev": {"+1": -0.74, "0": 3.03}, "states_in_hse06": [{"charge": "+2", "unpaired_electrons": 0, "lowest_of_the_charges_tried_at_fermi_levels": "below 1.72 eV", "formation_energy_in_r2scan_ev": 5.96, "correction_included_in_hse06_ev": 0.24, "bonds_of_the_added_Te": "O at 1.85, O at 1.93, O at 1.93, O at 1.94, O at 1.96, O at 2.18 Å", "unpaired_electrons_tried_in_either_method": [0], "starts": {"HSE06": 1, "r²SCAN": 13}, "largest_force_ev_per_angstrom": 0.017, "relaxed_positions_of_atoms_that_moved_over_0.15_angstrom": {"O3": [2.82, 2.54, 3.8], "O4": [1.92, 10.25, 7.67], "O7": [5.53, 0.11, 3.24], "O8": [6.28, 8.82, 4.26], "O11": [0.63, 1.06, 2.18], "O13": [2.55, 1.43, 0.28], "O15": [4.61, 7.29, 9.74], "O20": [2.62, 5.2, 1.64], "O21": [10.4, 1.88, 4.46], "O24": [10.32, 2.59, 7.67], "O35": [2.58, 10.15, 5.21], "O36": [2.32, 5.15, 4.53], "O47": [3.96, 7.8, 4.46], "O48": [4.35, 9.67, 10.86], "O50": [11.28, 10.28, 3.86], "O52": [3.25, 10.57, 2.72], "O55": [4.68, 5.31, 3.46], "O59": [1.13, 1.48, 6.05], "O64": [6.62, 10.11, 0.77], "O69": [4.62, 2.35, 1.53], "O72": [5.19, 4.72, 0.32], "Zr75": [6.91, 1.24, 4.29], "Zr80": [4.35, 0.47, 1.56], "Zr94": [1.22, 0.76, 4.09], "Zr98": [3.35, 3.51, 0.51], "Te108": [3.73, 3.84, 4.75]}}, {"charge": "+1", "unpaired_electrons": 1, "carriers": "on or beside the defect", "formation_energy_in_r2scan_ev": 7.26, "correction_included_in_hse06_ev": 0.04, "bonds_of_the_added_Te": "O at 1.92, O at 1.97, O at 1.98, O at 2.04, O at 2.07 Å", "atoms_with_most_spin": [{"atom": "Te108", "spin": 0.29}, {"atom": "O36", "spin": 0.18, "from_the_added_atom_angstrom": 2.1, "bonds": "Te at 2.07, Zr at 2.16, Zr at 2.17 Å"}, {"atom": "O3", "spin": 0.16, "from_the_added_atom_angstrom": 2.0, "bonds": "Te at 1.98, Zr at 2.09, Zr at 2.77 Å"}, {"atom": "O6", "spin": 0.13, "from_the_added_atom_angstrom": 2.0, "bonds": "Te at 1.97, Zr at 2.15, Zr at 2.20 Å"}], "unpaired_electrons_tried_in_either_method": [1], "starts": {"HSE06": 1, "r²SCAN": 16}, "largest_force_ev_per_angstrom": 0.02, "relaxed_positions_of_atoms_that_moved_over_0.15_angstrom": {"O3": [2.76, 1.94, 4.28], "O4": [1.94, 10.25, 7.65], "O6": [5.44, 2.76, 4.94], "O7": [5.47, 0.23, 3.27], "O10": [4.17, 2.99, 9.81], "O11": [0.6, 1.04, 2.28], "O13": [2.52, 1.42, 0.3], "O15": [4.61, 7.28, 9.71], "O20": [2.64, 5.18, 1.65], "O31": [9.62, 10.93, 8.93], "O35": [2.49, 10.15, 5.16], "O36": [2.25, 5.09, 4.46], "O48": [4.36, 9.7, 10.76], "O52": [3.34, 10.23, 2.49], "O64": [6.57, 10.1, 0.78], "O69": [4.43, 2.38, 1.75], "O72": [5.19, 4.67, 0.35], "Zr75": [6.9, 1.24, 4.31], "Zr80": [4.35, 0.43, 1.54], "Zr94": [1.04, 0.76, 4.25], "Zr98": [3.34, 3.5, 0.55], "Te108": [3.67, 3.62, 4.81]}}, {"charge": "0", "unpaired_electrons": 0, "carriers": "on or beside the defect", "lowest_of_the_charges_tried_at_fermi_levels": "above 1.72 eV and below 4.38 eV", "formation_energy_in_r2scan_ev": 7.94, "bonds_of_the_added_Te": "O at 1.93, O at 1.93, O at 2.12, O at 2.13, O at 2.44 Å", "unpaired_electrons_tried_in_either_method": [0, 2], "starts": {"HSE06": 2, "r²SCAN": 33}, "largest_force_ev_per_angstrom": 0.032, "relaxed_positions_of_atoms_that_moved_over_0.15_angstrom": {"O3": [2.93, 1.49, 4.51], "O4": [1.94, 10.24, 7.66], "O6": [5.47, 2.64, 5.02], "O7": [5.46, 0.25, 3.28], "O10": [4.16, 2.97, 9.84], "O11": [0.63, 1.06, 2.33], "O13": [2.51, 1.41, 0.3], "O15": [4.6, 7.27, 9.7], "O20": [2.64, 5.2, 1.63], "O26": [4.39, 7.47, 1.56], "O29": [4.75, 0.05, 6.01], "O31": [9.61, 10.93, 8.93], "O35": [2.44, 10.04, 5.18], "O36": [2.11, 5.23, 4.39], "O48": [4.37, 9.71, 10.72], "O52": [3.38, 10.12, 2.39], "O55": [4.81, 5.64, 3.39], "O56": [4.67, 4.96, 5.9], "O64": [6.56, 10.09, 0.78], "O69": [4.34, 2.37, 1.83], "Zr75": [6.93, 1.21, 4.32], "Zr80": [4.36, 0.42, 1.52], "Zr94": [1.01, 0.69, 4.3], "Zr98": [3.33, 3.51, 0.57], "Zr99": [2.89, 0.8, 6.75], "Te108": [3.73, 3.44, 4.75]}}, {"charge": "−1", "unpaired_electrons": 1, "carriers": "on or beside the defect", "lowest_of_the_charges_tried_at_fermi_levels": "above 4.38 eV", "formation_energy_in_r2scan_ev": 11.42, "correction_included_in_hse06_ev": 0.08, "bonds_of_the_added_Te": "O at 1.94, O at 1.95 Å", "atoms_with_most_spin": [{"atom": "Te108", "spin": 0.59}, {"atom": "O16", "spin": 0.13, "from_the_added_atom_angstrom": 2.5, "bonds": "Zr at 2.00, Zr at 2.02 Å"}], "other_minima": [{"uncorrected_energy_over_this_in_hse06_ev": 0.1, "unpaired_electrons": 1}], "unpaired_electrons_tried_in_either_method": [1], "starts": {"HSE06": 2, "r²SCAN": 31}, "largest_force_ev_per_angstrom": 0.037, "relaxed_positions_of_atoms_that_moved_over_0.15_angstrom": {"O3": [2.89, 1.51, 4.43], "O7": [5.45, 0.28, 3.27], "O11": [0.62, 1.07, 2.41], "O13": [2.51, 1.39, 0.33], "O15": [4.62, 7.25, 9.69], "O16": [3.36, 2.79, 6.78], "O20": [2.68, 5.22, 1.57], "O26": [4.38, 7.45, 1.54], "O35": [2.43, 10.1, 5.17], "O36": [2.01, 5.22, 4.25], "O47": [3.92, 7.86, 4.49], "O48": [4.38, 9.68, 10.7], "O52": [3.42, 10.08, 2.38], "O56": [4.71, 5.28, 6.01], "O60": [2.96, 7.8, 7.32], "O64": [6.56, 10.08, 0.77], "O69": [4.48, 2.31, 1.66], "Zr75": [6.9, 1.25, 4.34], "Zr80": [4.4, 0.36, 1.49], "Zr98": [3.35, 3.49, 0.55], "Te108": [3.64, 3.31, 4.35]}}]}